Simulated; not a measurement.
{"formula": "BaIrF6", "space_group": "R-3m", "property": "orbital make-up of the electronic states", "method": {"name": "r²SCAN, with Löwdin's projections of the states", "program": "our DFT code", "known_error": "In our tests on 61 crystals, our DFT code and VASP agreed within 0.05 eV on a centre and 1 point on a share nine times in ten, but another choice of orbitals often changes a share by 10 to 60% of itself, and typically moves a centre by 0.1 eV, or by 0.3 for an early metal's d and 0.7 for a metal's p."}, "notes": ["Our DFT code projects the states on free atoms' orbitals, made orthogonal by Löwdin's method, and our own script averages over energy, so counts and shares are approximate.", "A shell's centre is the mean energy of the middle 80% of its filled states, over all its element's atoms, and its marks are the means around their 10% and 90% points. Its count includes its share of the bonds, so a formally empty shell has one too.", "What a shell has below the lowest energy that is counted, as in the 2s bands of N, O and F, is left out, so its count can be short.", "Energies are from the valence-band top, and states are counted down to −12 eV, or −17 for Ba 5p. A shell may have gaps between its marks, so its centre is a mean and needn't be a level. Weight in a distant band can pull a mark far out, and the centre too.", "The shares of the highest filled and the lowest empty state are means over any states that are degenerate with them. Those within 0.3 eV can differ, since a flatter band nearby can outweigh that state.", "The rest of the states lies in shells that aren't named, such as most elements' outer s, or in no orbital, as between the atoms. Most metals' empty p shells aren't projected on, so their neighbours' counts and shares take in part of that weight.", "The empty d shell of Ba is projected on for the shares, and not for the counts.", "The d shell of Ba is wide enough to take in part of the neighbours' states, so its weight in the filled states can be too high.", "These states are calculated without spin–orbit coupling, which would split Ba 5p and Ir 5d.", "The remaining notes are on the crystal's structure and ground state.", "The magnetic orders were compared without spin–orbit coupling, which is strong on Ir, and can change which is lowest.", "r²SCAN can choose the wrong magnetic order, or give one to a crystal that really has none."], "caution": "The crystal's structure or ground state is in some doubt; see the notes after the results.", "structure": {"cell": {"a": 7.487, "c": 7.287}, "sites": [["Ba", "3a", 0, 0, 0], ["Ir", "3b", 0, 0, 0.5], ["F", "18h", 0.1174, 0.8826, 0.666]], "relaxed_in": "r²SCAN", "starting_structure": "a calculated one from the Alexandria database"}, "values": {"filled_shells": {"Ba 5p": {"electrons_per_atom": 6.0, "centre_eV": -11.13, "lower_mark_eV": -11.3, "upper_mark_eV": -10.0}, "Ir 5d": {"electrons_per_atom": 6.4, "centre_eV": -3.27, "lower_mark_eV": -7.0, "upper_mark_eV": -0.1}, "F 2p": {"electrons_per_atom": 5.6, "centre_eV": -4.53, "lower_mark_eV": -6.7, "upper_mark_eV": -2.8}}, "shares_within_0.3_eV_of_the_valence_band_top_percent": {"Ir 5d": 67, "F 2p": 31, "Ba 5d": 1, "the rest": 1}, "shares_within_0.3_eV_of_the_conduction_band_bottom_percent": {"Ir 5d": 72, "F 2p": 26, "Ba 5d": 1, "the rest": 1}, "shares_of_the_highest_filled_state_percent": {"Ir 5d": 64, "F 2p": 34, "Ba 5d": 1}, "shares_of_the_lowest_empty_state_percent": {"Ir 5d": 74, "F 2p": 24, "Ba 5d": 1, "the rest": 1}, "other_spins_edge_below_the_valence_band_top_eV": 0.26, "other_spins_edge_above_the_conduction_band_bottom_eV": 2.48, "top_and_bottom_have_opposite_spins": false}, "ground_state": {"method": "r²SCAN", "program": "our DFT code", "energy_above_hull_meV_per_atom": 0, "magnetic_order": "ferromagnetic", "kind_of_order_is_decided_in_this_method": false}, "notes_on_the_results": {"notes": ["The highest energy at which Ba 5p holds most of the states is −10.95 eV, and the next band begins 3.40 eV above that.", "The remaining notes are on the crystal's structure and ground state.", "The magnetic order is undecided, since the lowest states are too close to rank with confidence.", "A distortion to a lower symmetry strains the crystal by up to 2.7% and shifts atoms by up to 0.01 Å, which is averaged out in the structure that is given.", "Without a U, the gap in r²SCAN of a compound with moments on an open d shell can be several times too narrow."]}, "run_times": {"this_property": ["Our DFT code, r²SCAN single point with density of states, 2 runs (8 atoms, 6×6×6 k-mesh, 12×12×12 k-mesh for the density of states, spin-polarised): 52 to 53 s each on 16 vCPUs (AMD EPYC).", "Of these, the runs added for the analysis of the shells (methods run: r²SCAN) used 14 vCPU-minutes.", "Of these, the runs added for the analysis of the band edges (methods run: r²SCAN) used 14 vCPU-minutes.", "A calculation may also rest on runs that weren't added for it."]}}